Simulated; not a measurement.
{"formula": "RbAcCuO3", "space_group": "C2/m", "property": "orbital make-up of the electronic states", "method": {"name": "r²SCAN+U (U = 3 eV on Cu), with Löwdin's projections of the states", "program": "our DFT code", "known_error": "In our tests on eleven compounds of Cr to Ni, VASP's U, which acts on other orbitals than our DFT code's, gave the d states 1 to 9 points more of the valence edge, in one made the lowest empty state another band's, and moved the d states' centre up by up to 0.4 eV and the anion's p down by up to 0.6 in the five where those were compared, while another choice of orbitals often changes a share by 10 to 60% of itself."}, "notes": ["Our DFT code projects the states on free atoms' orbitals, made orthogonal by Löwdin's method, and our own script averages over energy, so counts and shares are approximate.", "A shell's centre is the mean energy of the middle 80% of its filled states, over all its element's atoms, and its marks are the means around their 10% and 90% points. Its count includes its share of the bonds, so a formally empty shell has one too.", "What a shell has below the lowest energy that is counted, as in the 2s bands of N, O and F, is left out, so its count can be short.", "Energies are from the valence-band top, and states are counted down to −12 eV, or −17 for Rb 4p. A shell may have gaps between its marks, so its centre is a mean and needn't be a level. Weight in a distant band can pull a mark far out, and the centre too.", "The U lowers the filled states of the shell that it acts on and raises the empty ones, so these figures depend on its size.", "The shares of the highest filled and the lowest empty state are means over any states that are degenerate with them. Those within 0.3 eV can differ, since a flatter band nearby can outweigh that state.", "The rest of the states lies in shells that aren't named, such as most elements' outer s, or in no orbital, as between the atoms. Most metals' empty p shells aren't projected on, so their neighbours' counts and shares take in part of that weight.", "The d shell of Ac is wide enough to take in part of the neighbours' states, so its weight in the filled states can be too high.", "The f shell of Ac is empty in the free atom, so its count is mixed in from other states, and its weight in the filled states depends much on the projection.", "These states are calculated without spin–orbit coupling, which would split Rb 4p.", "The remaining notes are on the crystal's structure and ground state.", "In our tests on ten oxides and oxychlorides of divalent Cu, the gap in r²SCAN with a U missed measured ones by 0.4 eV on average, and was from 1.0 too narrow to 0.4 too wide.", "r²SCAN+U can choose the wrong magnetic order, or give one to a crystal that really has none."], "caution": "The crystal's structure or ground state is in some doubt; see the notes after the results.", "structure": {"cell": {"a": 13.683, "b": 4.054, "c": 7.779, "beta": 106.2}, "sites": [["Rb", "4i", 0.138, 0, 0.0634], ["Cu", "4i", 0.4917, 0, 0.7128], ["Ac", "4i", 0.1506, 0, 0.5863], ["O", "4i", 0.0082, 0, 0.3015], ["O", "4i", 0.3429, 0, 0.6302], ["O", "4i", 0.3614, 0, 0.223]], "relaxed_in": "r²SCAN+U (U = 3 eV on Cu)", "starting_structure": "a calculated one from the Alexandria database"}, "values": {"filled_shells": {"Rb 4p": {"electrons_per_atom": 5.9, "centre_eV": -10.45, "lower_mark_eV": -10.8, "upper_mark_eV": -10.3}, "Cu 3d": {"electrons_per_atom": 9.3, "centre_eV": -3.81, "lower_mark_eV": -5.0, "upper_mark_eV": -1.7}, "Ac 6d": {"electrons_per_atom": 1.2, "centre_eV": -2.58, "lower_mark_eV": -4.9, "upper_mark_eV": -1.1}, "Ac 5f": {"electrons_per_atom": 0.5, "centre_eV": -2.07, "lower_mark_eV": -5.0, "upper_mark_eV": -0.8}, "O 2p": {"electrons_per_atom": 4.9, "centre_eV": -1.99, "lower_mark_eV": -4.3, "upper_mark_eV": -0.7}}, "shares_within_0.3_eV_of_the_valence_band_top_percent": {"O 2p": 70, "Cu 3d": 21, "Ac 6d": 2, "Ac 5f": 1, "the rest": 6}, "shares_within_0.3_eV_of_the_conduction_band_bottom_percent": {"Cu 3d": 50, "O 2p": 40, "Ac 6d": 2, "Ac 5f": 1, "the rest": 7}, "shares_of_the_highest_filled_state_percent": {"O 2p": 72, "Cu 3d": 20, "Ac 6d": 1, "Ac 5f": 1, "the rest": 6}, "shares_of_the_lowest_empty_state_percent": {"Cu 3d": 54, "O 2p": 37, "Ac 6d": 3, "Ac 5f": 1, "the rest": 6}}, "ground_state": {"method": "r²SCAN+U", "program": "our DFT code", "energy_above_hull_meV_per_atom": 10, "magnetic_order": "antiferromagnetic"}, "notes_on_the_results": {"notes": ["The highest energy at which Rb 4p holds most of the states is −10.20 eV, and the next band begins 4.35 eV above that.", "The remaining notes are on the crystal's structure and ground state.", "The electrons with a U may settle in several states, and this is the lowest that a search found in this cell."]}, "run_times": {"this_property": ["Our DFT code, r²SCAN+U single point with density of states (24 atoms, 4×4×4 k-mesh, 504-point k-mesh for the density of states, spin-polarised): 8.4 min on 16 vCPUs (Intel Xeon)."]}}